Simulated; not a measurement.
{"formula": "BaIn2Ge", "space_group": "Cmcm", "property": "electric field gradients and quadrupole couplings", "method": {"name": "r²SCAN", "program": "dft", "known_error": "In our tests on 74 crystals, 83 quadrupole couplings of various elements lay typically 10% from the measured ones, and within 25% four times in five, though small ones can be far off."}, "notes": ["The gradients are for atoms at rest. Vzz is the tensor's principal value of largest size. A coupling is the size of eQVzz/h, for the isotope's tabulated quadrupole moment Q (Stone, IAEA, INDC(NDS)-0833, 2021). A site's number counts its element's sites in the structure's order.", "Spin–orbit coupling is left out, which can move the gradients at and beside In. In our tests it moved some heavy elements' by next to nothing, and Bi's in Bi₂Se₃ by over half."], "caution": "Some of these results are doubtful; see the notes after them.", "values": {"sites": {"Ba": {"Vzz_1e21_V_per_m2": 1.61, "asymmetry": 0.69, "isotope": "137Ba", "quadrupole_coupling_size_MHz": 9.2, "highest_NQR_line_MHz": 4.95}, "In1": {"Vzz_1e21_V_per_m2": 4.07, "asymmetry": 0.74, "Vzz_axis": "along b (towards a neighbouring Ge)", "isotope": "115In", "quadrupole_coupling_size_MHz": 75.9, "highest_NQR_line_MHz": 12.1}, "In2": {"Vzz_1e21_V_per_m2": -6.96, "asymmetry": 0.9, "Vzz_axis": "along b", "isotope": "115In", "quadrupole_coupling_size_MHz": 130, "highest_NQR_line_MHz": 20.2}, "Ge": {"Vzz_1e21_V_per_m2": 2.85, "asymmetry": 0.2, "isotope": "73Ge", "quadrupole_coupling_size_MHz": 13.5, "highest_NQR_line_MHz": 2.24}}}, "structure": {"cell": {"a": 5.22, "b": 18.982, "c": 4.873}, "sites": [["Ba", "4c", 0, 0.1079, 0.25], ["In", "4c", 0, 0.4649, 0.25], ["In", "4c", 0, 0.7541, 0.25], ["Ge", "4c", 0, 0.3228, 0.25]], "relaxed_in": "r²SCAN", "starting_structure": "a calculated one from the Alexandria database"}, "ground_state": {"method": "r²SCAN", "program": "dft", "energy_above_hull_meV_per_atom": 92, "magnetic_order": "none"}, "notes_on_the_results": {"notes": ["By Löwdin's projections, In1's p orbital along the axis of Vzz holds 0.65 electrons, and the two across it 0.78 each on average; In2's p orbital along the axis of Vzz holds 0.67 electrons, and the two across it 0.55 each on average. These counts move charge from anions to cations, so they compare only between sites with like neighbours, and to about 0.03 electron. In our tests an imbalance of under 0.2 electron followed the gradient poorly.", "At Ba and Ge, a coarser mesh of k-points may change the gradient by up to a quarter, or by 0.04 × 10²¹ V/m² where it is small.", "Where the asymmetry is near 1, Vzz's sign and axis say little."]}, "run_times": {"this_property": ["r²SCAN single point with electric field gradients, 2 runs (8 atoms): 14 s (792 k-points) and 23 s (1,728 k-points) on 16 vCPUs (AMD EPYC).", "r²SCAN single point (8 atoms, 384 k-points): 30 s on 4 vCPUs (AMD EPYC).", "Together these used 12 vCPU-minutes."]}}